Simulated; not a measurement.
{"formula": "Na4U3TiN8", "space_group": "C2", "property": "band gap", "method": {"name": "HSE06, without phonons or spin–orbit coupling", "program": "dft", "known_error": "We have no test on such magnets, and in our tests on four magnetic dioxides of actinides HSE06 missed the measured gap by 0.3 eV on average."}, "notes": ["Spin–orbit coupling, which is left out, splits the 5f bands of uranium, and may change this gap markedly.", "HSE06 with spin–orbit coupling isn't set up here for magnets.", "The remaining notes are on the crystal's structure and ground state.", "A partly filled 5f shell has several states in r²SCAN, and a calculation can end in one that is up to 0.1 eV per atom above the lowest, with another gap and another ranking of the magnetic orders. An order of the 5f electrons can distort a crystal far more here than it really does: in our tests it strained a cubic one by 3.5%. In our tests against measurement, r²SCAN bound U₂N₃ too strongly, by 0.12 to 0.15 eV per atom, though it had UN's formation energy right.", "The ground state's moments on uranium are the spins alone, without the orbital moments that spin–orbit coupling brings. The real moments on uranium, and their order, may be quite different, or they may vanish.", "r²SCAN puts the filled 5f levels of uranium too high and the empty ones too low, so the real gap may be much wider than r²SCAN's.", "The ground state's two gaps alone don't show whether spin–orbit coupling has inverted the bands.", "r²SCAN can choose the wrong magnetic order, or give one to a crystal that really has none."], "values": {"band_gap_eV": 2.39, "gap_type": null, "least_direct_gap_eV": null, "band_gap_with_spin_orbit_eV": null, "sizes_of_the_largest_moments_within_atomic_spheres_μB": {"U": 0.9}}, "structure": {"cell": {"a": 11.772, "b": 6.797, "c": 6.86, "beta": 125.05}, "sites": [["Na", "2a", 0, 0, 0], ["Na", "2a", 0, 0.498, 0], ["Na", "4c", 0.247, 0.2543, 0.9964], ["U", "2b", 0, 0.0052, 0.5], ["U", "4c", 0.2481, 0.2522, 0.4969], ["Ti", "2b", 0, 0.5231, 0.5], ["N", "4c", 0.0159, 0.7439, 0.318], ["N", "4c", 0.0203, 0.24, 0.3097], ["N", "4c", 0.2211, 0.5034, 0.6805], ["N", "4c", 0.2266, 0.0044, 0.6907]], "relaxed_in": "r²SCAN", "starting_structure": "a calculated one from the Alexandria database"}, "ground_state": {"method": "r²SCAN", "program": "dft", "energy_above_hull_meV_per_atom": 32, "band_gap_eV": 0.53, "band_gap_with_spin_orbit_eV": 0.34, "magnetic_order": "antiferromagnetic", "kind_of_order_is_decided_in_this_method": false}, "notes_on_the_results": {"notes": ["Whether the gap is direct is left open, since the calculated cell, of 32 atoms, is nearly 8 copies of a smaller one, whose bands it folds together.", "The remaining notes are on the crystal's structure and ground state.", "The crystal's relaxation began in space group R-3m with 16 atoms in the primitive cell, and didn't keep that symmetry.", "Against the structure on which the magnetic orders were first compared, the lowest one's relaxation shifts atoms by up to 0.15 Å."]}, "run_times": {"this_property": ["HSE06 single point with band energies, 2 runs (32 atoms, 18 k-points, bands at 5 k-points, spin-polarised): 7.4 to 14 min each on 16 vCPUs.", "PBEsol+U single point, 2 runs (32 atoms, 9 k-points, spin-polarised): 76 to 88 s each on 4 vCPUs (Intel Xeon).", "PBEsol+U search for the lowest filling of the orbitals (32 atoms, 9 k-points, spin-polarised, light settings): 2.8 min on 4 vCPUs (Intel Xeon).", "Together these used 6.0 vCPU-hours."]}}